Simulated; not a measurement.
{"formula": "YMgB5O10", "space_group": "P2_1/c", "property": "spin–orbit splittings at the band edges", "method": {"name": "r²SCAN with spin–orbit coupling", "program": "dft", "known_error": "In our tests on 11 semiconductors with no atom heavier than tellurium, r²SCAN's split-off energies were typically 5% under the measured ones (in Carrier and Wei, arXiv:cond-mat/0403409), while its gaps are usually too narrow, and its spin splittings have had only one test against measurement (Sakano et al., arXiv:1205.3005)."}, "notes": ["The bands, and so the gap, were made self-consistent with spin–orbit coupling, with no atom moved.", "The crystal has an inversion, which with time reversal keeps every level twofold, so no band's spins are split.", "Coordinates of k are in the reciprocal axes of the conventional cell.", "The remaining notes are on the crystal's structure and ground state.", "The gap in r²SCAN is typically 20 to 30% too narrow, by our tests."], "structure": {"cell": {"a": 8.545, "b": 7.576, "c": 12.268, "beta": 130.49}, "sites": [["Y", "4e", 0.0537, 0.1885, 0.2397], ["Mg", "4e", 0.4726, 0.5914, 0.8719], ["B", "4e", 0.0876, 0.6732, 0.6048], ["B", "4e", 0.1537, 0.5994, 0.9948], ["B", "4e", 0.2775, 0.0316, 0.0546], ["B", "4e", 0.3421, 0.5762, 0.258], ["B", "4e", 0.4768, 0.1889, 0.9113], ["O", "4e", 0.0253, 0.7285, 0.9796], ["O", "4e", 0.0929, 0.1072, 0.9174], ["O", "4e", 0.1165, 0.5494, 0.8748], ["O", "4e", 0.1959, 0.7097, 0.231], ["O", "4e", 0.234, 0.5282, 0.6481], ["O", "4e", 0.3128, 0.0893, 0.8033], ["O", "4e", 0.3128, 0.5337, 0.127], ["O", "4e", 0.3271, 0.6269, 0.5086], ["O", "4e", 0.4223, 0.1499, 0.4269], ["O", "4e", 0.4524, 0.1506, 0.1341]], "relaxed_in": "r²SCAN", "starting_structure": "a calculated one from the Open Quantum Materials Database"}, "values": {"r²SCAN_gap_without_the_coupling_eV": 6.76, "r²SCAN_gap_with_the_coupling_eV": 6.76, "valence_top_at": "zone-boundary point k = (0.5, 0.5, 0)", "conduction_bottom_at": "Γ", "valence_spin_splitting_meV": 0, "valence_spin_splitting_coefficient_α_eV_Å": 0, "conduction_spin_splitting_meV": 0, "conduction_spin_splitting_coefficient_α_eV_Å": 0}, "ground_state": {"method": "r²SCAN", "program": "dft", "energy_above_hull_meV_per_atom": 0, "magnetic_order": "none"}, "notes_on_the_results": {"notes": ["Without the coupling, neither edge is a threefold level that lies clear of the other bands, so no split-off energy is given."]}, "run_times": {"this_property": ["r²SCAN+SOC single point with band energies (68 atoms, 3×3×3 k-mesh, with a search for the band edges over many further k-points): 60 s on 16 vCPUs (AMD EPYC)."]}}